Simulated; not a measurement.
{"series": "Nb adatoms at steps of Os", "what_changes": "the step", "about": "These values are gathered from the members' own records, and the series may have further members that aren't given here. A pair of members is compared in the methods that have both. The methods disagree on it if two put it in opposite orders, each by more than any stated margin, and it's otherwise too close to tell if one is within that margin. Signs are counted likewise. A percentage is null where the mean size is within the margin. Agreement between methods doesn't show that they're right.", "quantities": [{"quantity": "barrier for hopping along the step's foot, in eV", "methods_and_checks": ["Plane-wave PAW in the DFT code. Sites and paths were searched on a learned potential that was corrected to each member's first method, and were converged in every semilocal one, while any hybrid's values are single points. The steps lie only four to six rows apart, and wider terraces weren't tried. That, the slab's thinness and its k-mesh can each move a small value by a large part of itself. A barrier for hopping is the highest saddle on the lowest route that was found from the adatom's lowest site to a copy of it, less that site's energy. Against 5 measured barriers along steps, r²SCAN+rVV10's median error is 35% (0.27 eV), and against 10 measured Ehrlich–Schwoebel barriers it is 0.15 eV (120% of their mean size), with 0.68 eV the worst. PBEsol's are 39% and 136%, and RPBE's 30% and 98%. Always guessing the median measured value would err by 18% and 0.05 eV (44%), so both miss our marks. It was noticed afterwards that one measured descent probably counts from a trap at the step's brink. Counted so, r²SCAN+rVV10's median error falls to 0.10 eV (85%), which still misses. Real steps have kinks, at which descent can be easier."], "members": [{"member": "a B step (with a triangular microfacet) of Os(0001)", "r²SCAN+rVV10": 0.728, "PBEsol": 0.703, "RPBE": 0.662}, {"member": "an A step (with a square microfacet) of Os(0001)", "r²SCAN+rVV10": 1.111, "PBEsol": 1.144, "RPBE": 1.068}], "agreement": {"margin": 0.02, "all methods": {"on_each_member's_sign": {"agree": 2, "disagree": 0}, "on_each_pair's_order": {"agree": 1, "disagree": 0}}, "PBEsol against r²SCAN+rVV10": {"on_each_member's_sign": {"agree": 2, "disagree": 0}, "on_each_pair's_order": {"agree": 1, "disagree": 0}, "mean_difference": 0.004, "mean_absolute_difference_as_percent_of_the_mean_size": 3.2, "mean_absolute_difference_in_changes_between_members_as_percent_of_their_mean_size": 15.1}, "RPBE against r²SCAN+rVV10": {"on_each_member's_sign": {"agree": 2, "disagree": 0}, "on_each_pair's_order": {"agree": 1, "disagree": 0}, "mean_difference": -0.0545, "mean_absolute_difference_as_percent_of_the_mean_size": 5.9, "mean_absolute_difference_in_changes_between_members_as_percent_of_their_mean_size": 6.0}}}, {"quantity": "Ehrlich–Schwoebel barrier, by a hop, in eV", "methods_and_checks": ["Plane-wave PAW in the DFT code. Sites and paths were searched on a learned potential that was corrected to each member's first method, and were converged in every semilocal one, while any hybrid's values are single points. The steps lie only four to six rows apart, and wider terraces weren't tried. That, the slab's thinness and its k-mesh can each move a small value by a large part of itself. An Ehrlich–Schwoebel barrier is the descent's saddle less that of the terrace's hop. Against 5 measured barriers along steps, r²SCAN+rVV10's median error is 35% (0.27 eV), and against 10 measured Ehrlich–Schwoebel barriers it is 0.15 eV (120% of their mean size), with 0.68 eV the worst. PBEsol's are 39% and 136%, and RPBE's 30% and 98%. Always guessing the median measured value would err by 18% and 0.05 eV (44%), so both miss our marks. It was noticed afterwards that one measured descent probably counts from a trap at the step's brink. Counted so, r²SCAN+rVV10's median error falls to 0.10 eV (85%), which still misses. Real steps have kinks, at which descent can be easier."], "members": [{"member": "a B step (with a triangular microfacet) of Os(0001)"}, {"member": "an A step (with a square microfacet) of Os(0001)"}]}, {"quantity": "Ehrlich–Schwoebel barrier, by exchange, in eV", "methods_and_checks": ["Plane-wave PAW in the DFT code. Sites and paths were searched on a learned potential that was corrected to each member's first method, and were converged in every semilocal one, while any hybrid's values are single points. The steps lie only four to six rows apart, and wider terraces weren't tried. That, the slab's thinness and its k-mesh can each move a small value by a large part of itself. An Ehrlich–Schwoebel barrier is the descent's saddle less that of the terrace's hop. Against 5 measured barriers along steps, r²SCAN+rVV10's median error is 35% (0.27 eV), and against 10 measured Ehrlich–Schwoebel barriers it is 0.15 eV (120% of their mean size), with 0.68 eV the worst. PBEsol's are 39% and 136%, and RPBE's 30% and 98%. Always guessing the median measured value would err by 18% and 0.05 eV (44%), so both miss our marks. It was noticed afterwards that one measured descent probably counts from a trap at the step's brink. Counted so, r²SCAN+rVV10's median error falls to 0.10 eV (85%), which still misses. Real steps have kinks, at which descent can be easier."], "members": [{"member": "a B step (with a triangular microfacet) of Os(0001)"}, {"member": "an A step (with a square microfacet) of Os(0001)"}]}, {"quantity": "energy at the step's foot, from the terrace, in eV", "methods_and_checks": ["Plane-wave PAW in the DFT code. Sites and paths were searched on a learned potential that was corrected to each member's first method, and were converged in every semilocal one, while any hybrid's values are single points. The steps lie only four to six rows apart, and wider terraces weren't tried. That, the slab's thinness and its k-mesh can each move a small value by a large part of itself. It is negative where the step's foot binds the adatom more strongly than the terrace does. It wasn't checked against measurements."], "members": [{"member": "a B step (with a triangular microfacet) of Os(0001)"}, {"member": "an A step (with a square microfacet) of Os(0001)"}]}, {"quantity": "adsorption energy at the step's foot, in eV", "methods_and_checks": ["Plane-wave PAW in the DFT code. Sites and paths were searched on a learned potential that was corrected to each member's first method, and were converged in every semilocal one, while any hybrid's values are single points. The steps lie only four to six rows apart, and wider terraces weren't tried. That, the slab's thinness and its k-mesh can each move a small value by a large part of itself. An adsorption energy is from the clean slab and the free atom, and is negative where the atom binds. Against 26 measured adsorption energies of metal atoms, nearly all on metals, r²SCAN+rVV10's median error is 26% (0.53 eV; always guessing the measured median gives 15%), and it binds too strongly in 21. That misses our mark of 10%."], "members": [{"member": "a B step (with a triangular microfacet) of Os(0001)", "r²SCAN+rVV10": -7.56, "PBEsol": -8.359, "RPBE": -6.972}, {"member": "an A step (with a square microfacet) of Os(0001)", "r²SCAN+rVV10": -8.274, "PBEsol": -8.999, "RPBE": -7.613}], "agreement": {"margin": 0.02, "all methods": {"on_each_member's_sign": {"agree": 2, "disagree": 0}, "on_each_pair's_order": {"agree": 1, "disagree": 0}}, "PBEsol against r²SCAN+rVV10": {"on_each_member's_sign": {"agree": 2, "disagree": 0}, "on_each_pair's_order": {"agree": 1, "disagree": 0}, "mean_difference": -0.762, "mean_absolute_difference_as_percent_of_the_mean_size": 9.6, "mean_absolute_difference_in_changes_between_members_as_percent_of_their_mean_size": 10.4}, "RPBE against r²SCAN+rVV10": {"on_each_member's_sign": {"agree": 2, "disagree": 0}, "on_each_pair's_order": {"agree": 1, "disagree": 0}, "mean_difference": 0.624, "mean_absolute_difference_as_percent_of_the_mean_size": 7.9, "mean_absolute_difference_in_changes_between_members_as_percent_of_their_mean_size": 10.2}}}]}